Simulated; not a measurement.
{"formula": "Mg5Se4S", "space_group": "Immm", "property": "spin–orbit splittings at the band edges", "method": {"name": "r²SCAN with spin–orbit coupling", "program": "dft", "known_error": "In our tests on 11 semiconductors with no atom heavier than tellurium, r²SCAN's split-off energies were typically 5% under the measured ones (in Carrier and Wei, arXiv:cond-mat/0403409), while its gaps are usually too narrow, and its spin splittings have had only one test against measurement (Sakano et al., arXiv:1205.3005)."}, "notes": ["The bands, and so the gap, were made self-consistent with spin–orbit coupling, with no atom moved.", "The crystal has an inversion, which with time reversal keeps every level twofold, so no band's spins are split.", "Coordinates of k are in the reciprocal axes of the conventional cell.", "The remaining notes are on the crystal's structure and ground state.", "The gap in r²SCAN is typically 20 to 30% too narrow, by our tests."], "values": {"r²SCAN_gap_without_the_coupling_eV": 2.5, "r²SCAN_gap_with_the_coupling_eV": 2.45, "valence_top_at": "Γ", "conduction_bottom_at": "zone-boundary point k = (0.5, 0, 0.5)", "valence_spin_splitting_meV": 0, "valence_spin_splitting_coefficient_α_eV_Å": 0, "conduction_spin_splitting_meV": 0, "conduction_spin_splitting_coefficient_α_eV_Å": 0}, "structure": {"cell": {"a": 3.83, "b": 5.422, "c": 19.17}, "sites": [["Mg", "2a", 0, 0, 0], ["Mg", "4i", 0, 0, 0.2015], ["Mg", "4i", 0, 0, 0.4055], ["Se", "4j", 0.5, 0, 0.0991], ["Se", "4j", 0.5, 0, 0.302], ["S", "2d", 0.5, 0, 0.5]], "relaxed_in": "r²SCAN", "starting_structure": "a calculated one from the Alexandria database"}, "ground_state": {"method": "r²SCAN", "program": "dft", "energy_above_hull_meV_per_atom": 17, "magnetic_order": "none"}, "notes_on_the_results": {"notes": ["Without the coupling, neither edge is a threefold level that lies clear of the other bands, so no split-off energy is given."]}, "run_times": {"this_property": ["r²SCAN+SOC single point with band energies (10 atoms, 48 k-points, with a search for the band edges): 57 s on 16 vCPUs (AMD EPYC)."]}}